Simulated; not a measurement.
{"formula": "BaSr2CaAu", "space_group": "P4/mmm", "property": "electric field gradients and quadrupole couplings", "method": {"name": "r²SCAN", "program": "dft", "known_error": "In our tests on 74 crystals, 83 quadrupole couplings of various elements lay typically 10% from the measured ones, and within 25% four times in five, though small ones can be far off."}, "notes": ["Spin–orbit coupling is left out, which can move the gradients at and beside Au. In our tests it moved some heavy elements' by next to nothing, and Bi's in Bi₂Se₃ by over half."], "caution": "Some of these results are doubtful; see the notes after them.", "structure": {"cell": {"a": 6.238, "c": 5.922}, "sites": [["Ba", "1a", 0, 0, 0], ["Sr", "2e", 0, 0.5, 0.5], ["Ca", "1c", 0.5, 0.5, 0], ["Au", "1d", 0.5, 0.5, 0.5]], "relaxed_in": "r²SCAN", "starting_structure": "a calculated one from the Alexandria database"}, "values": {"sites": null}, "ground_state": {"method": "r²SCAN", "program": "dft", "energy_above_hull_meV_per_atom": 27, "magnetic_order": "none"}, "notes_on_the_results": {"notes": ["The gradients are for atoms at rest. Vzz is the tensor's principal value of largest size, in 10²¹ V/m², and η its asymmetry. C_Q is the size of eQVzz/h, for ¹⁹⁷Au, which has spin 3/2 and Q = +547 mb (Stone, IAEA, INDC(NDS)-0833, 2021). None is given as a value, since a gradient at Au didn't settle.", "The gradient at Au didn't settle, since its Vzz of about −0.66 changes by 0.20 on a coarser mesh of k-points.", "Vzz at other sites: Ba −0.05, Sr −7.40, Ca −3.21.", "At another element's site that isn't called unsure, a coarser mesh of k-points may change the gradient by up to a quarter, or by 0.04 × 10²¹ V/m² where it is small."]}, "run_times": {"this_property": ["r²SCAN single point with electric field gradients, 2 runs (5 atoms, 800 eV cutoff): 48 s (800 k-points) and 1.7 min (1,694 k-points) on 4 vCPUs (AMD EPYC)."]}}